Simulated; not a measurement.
{"formula": "BiCdO2Cl", "space_group": "P2_1/m", "property": "the gap in a hybrid made for molecules, with unscreened exchange at long range", "method": {"name": "a long-range corrected hybrid, starting from the crystal as relaxed in r²SCAN+rVV10", "program": "dft", "settings": {"hybrid": "CAM-B3LYP"}, "run_in": "CAM-B3LYP", "as_run": ["The DFT code calculated the crystal as relaxed in r²SCAN+rVV10, with no atom moved, in CAM-B3LYP, which has 19% exact exchange at short range and 65% at long range, with parameters fitted to molecules."], "in_general": "CAM-B3LYP (Yanai et al., 2004) and LC-ωPBE (Vydrov and Scuseria, 2006) lack a crystal's screening. Spin–orbit coupling and zero-point motion are left out. Allowing for those, in our tests CAM-B3LYP's gaps were 1 to 3 eV too wide in semiconductors and main-group oxides, and LC-ωPBE's 4 to 5, reaching 5 and 7 with partly filled d shells. CAM-B3LYP was within about 1 eV in alkali halides and alkaline-earth fluorides. The DFT code gives the levels and the moments. Our own scripts find the band edges, taking levels between the k-mesh's points from a like hybrid of shorter range.", "caveats": ["Spin–orbit coupling, which is left out, may narrow this gap. In our tests on 266 insulators with bismuth, pooled over methods from PBE and r²SCAN to hybrids and G₀W₀, it took 0.45 eV off the gap in the median, and up to 1.7."]}, "notes": ["The DFT code calculated the crystal as relaxed in r²SCAN+rVV10, with no atom moved, in CAM-B3LYP, which has 19% exact exchange at short range and 65% at long range, with parameters fitted to molecules."], "values": {"band_gap_by_CAM-B3LYP_in_eV": 7.08}, "structure": {"cell": {"a": 6.035, "b": 4.132, "c": 7.586, "beta": 101.66}, "sites": [["Bi", "2e", 0.193, 0.25, 0.406], ["Cd", "2e", 0.1616, 0.25, 0.9083], ["O", "2e", 0.956, 0.25, 0.5921], ["O", "2e", 0.9876, 0.25, 0.1467], ["Cl", "2e", 0.5448, 0.25, 0.8171]], "relaxed_in": "r²SCAN+rVV10", "starting_structure": "a measured one from the Crystallography Open Database"}, "notes_on_the_results": {"notes": ["Band gap (CAM-B3LYP): 7.08 eV, indirect, from a point near k = (0.19, 0, 0.23) to the zone-boundary point k = (0, 0, 0.5). At their nearest, the two edges' k-points lie 0.28 Å⁻¹ apart. The least direct gap is 7.20 eV, at the zone-boundary point k = (0, 0, 0.5). Spin–orbit coupling, which is left out, may narrow this gap. In our tests on 266 insulators with bismuth, pooled over methods from PBE and r²SCAN to hybrids and G₀W₀, it took 0.45 eV off the gap in the median, and up to 1.7. r²SCAN+rVV10's own gap is 3.47 eV, and its least direct gap is 3.57 eV. Here k is in the reciprocal axes of the conventional cell."]}, "run_times": {"this_calculation": ["CAM-B3LYP single point (10 atoms, 45 k-points): 37 s on 16 vCPUs (AMD EPYC).", "The DFT code, double-range-separated hybrid single point with band energies (10 atoms, 45 k-points, bands at 11 k-points): 84 s on 16 vCPUs (Intel Xeon).", "Together these used 32 vCPU-minutes."]}}